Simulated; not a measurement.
{"property": "capture of carriers at a defect's level", "host": "crystalline InGaZnO₄, with Ga and Zn ordered in rows", "formula": "InGaZnO4", "space_group": "P2/m", "defect": "W on a site of In next to Zn on a site of Ga", "symbol": "W_In–Zn_Ga", "level": "(+1/0)", "lies_on": "site 1 of In's 2 kinds (6 O at a mean 2.19 Å in the crystal)", "series": ["Capture at the levels of W_In–Zn_Ga in crystalline InGaZnO₄, with Ga and Zn ordered in rows", "Capture at the (+1/0) level of W_In in crystalline InGaZnO₄, with Ga and Zn ordered in rows, alone and with a neighbouring defect", "Capture at the (+1/0) level of Zn_Ga in crystalline InGaZnO₄, with Ga and Zn ordered in rows, alone and with a neighbouring defect"], "method": "Every value is calculated by DFT, and not measured, in our plane-wave PAW DFT code. Each is under its method's name: the screened hybrid HSE06; DD-r²SCAN, which is r²SCAN with a share of 1/ε∞ = 0.247 of unscreened exact exchange; the middle-range hybrid HISS; or plain r²SCAN, whose gap is too narrow. The cell has 168 sites, on r²SCAN's lattice, with one mean-value k-point and smooth cutoffs centred on 510 eV (HSE06 and HISS) and 540 eV (DD-r²SCAN and r²SCAN). Each charge's start came from a search of many sites, shapes and spins in r²SCAN and HSE06, on an earlier build. HSE06 relaxed those starts. To find two states that a downhill path joins, one charge's structure is then given the other charge and relaxed. Each method relaxed both states at those spins, and followed each along the line through the minima, with closed shells kept unpolarised. Lower electronic states were searched for at both minima's structures, and not at the other points. The points take a looser SCF tolerance than the default, which moved a test's energy by under 0.2 meV. Where the carrier leaves its orbital on the defect, the difference of the two curves is extended as a straight line. Levels have Kumagai and Oba's correction (Phys. Rev. B 89, 195205), and count from that method's own band edges. The ions beyond the cell are added, as a second vibration that a point charge displaces, to the relaxation energies, Huang–Rhys factors, light, barriers and cross-sections. Cross-sections follow Alkauskas, Yan and Van de Walle (Phys. Rev. B 90, 075202), on each method's anharmonic curves. All take HSE06's electron–phonon coupling with the bands within 26 meV of the edge, uncorrected for the cell's charge, and a point charge's Sommerfeld factor at HSE06's harmonic mean mass. That analysis is by our own code. There is no spin–orbit coupling, dispersion term, vibrational entropy or narrowing of the gap by vibrations.", "lab_check": {"result": "This kind missed most of the marks that were set before it was compared with measurements. Only its levels passed. The figures are HSE06's, mostly for Si, Ge and GaN, and no gate oxide or silicon nitride was checked.", "levels": "Passed in HSE06 and DD-r²SCAN, and missed in the other two. 55 of 57 were found, and missed by 0.13 eV on average (10% of the gap), and by up to 0.67. DD-r²SCAN's missed by 0.13, HISS's by 0.18 and r²SCAN's by 0.28. Differences within a host missed by 0.14 eV, which is 90% of their mean size, though those over 0.2 eV had the right sign in 93% of pairs. The only three in oxides (Ga₂O₃ and ZnO) were all about 0.4 eV too shallow (34 to 71% of their depth). HSE06's gaps of GaN and AlN are 8% too narrow, and the other hybrids' 5 to 16% too wide. Oxides' gaps may be further off.", "relaxation_energies": "Missed. 20 were too large by 0.17 eV on average (53% of the measured mean), as an offset and not a factor, and the other hybrids' were larger still. In GaN about 0.07 eV of that comes from how the measured ones are defined. Changes within a host were good to 28%, and those over 0.1 eV had the right sign in 96% of pairs. Ten phonon energies were 37% too low, largely as they leave out the ions beyond the cell.", "light": "Missed. All 16 energies were too low, by 0.45 eV on average (17%; DD-r²SCAN's missed by 12% and HISS's by 11%) and by up to 1.3 in ZnO, though changes over 0.2 eV within a host all had the right sign. Ten widths in GaN were within 11% on average, but their order was unreliable.", "cross_sections": "Missed badly. 30 of 44 got a value. The 16 that release under three times their relaxation energy were off by a median factor of 10, and by up to 10⁵. The other 14 were off by a median factor of about 6,000, and by up to 10¹⁰ or more, nearly all too low, as were all 7 at attractive centres.", "barriers": "Missed. The cross-sections' own had a value for only 11, which missed by 0.02 eV on average, or as much as their size. Of the 16 classical barriers on the curves, 8 were under 0.1 eV, and the rest were 0.12 to 2.3 eV. So a high barrier or a small cross-section here doesn't show that the real capture is slow."}, "known_error": "A random sample, of 69 levels of 25 defects, was repeated in HSE06 in a cell about twice as large, at one k-point. In gaps over 2 eV the levels moved by 0.3% of the gap on average, the relaxation energies by 1.5% of their mean and the barriers by 5% of theirs. In narrower gaps those were 1.3%, 7% and 27%, the last mostly in a few cases. Cross-sections typically moved under twofold, but at worst by over 10⁵ (in Ge). By the later, fuller set of those repeats, about one in nine distances between the minima, and one in seven Huang–Rhys factors, moved by 10% or more. Searching 26 crossings in all coordinates changed their barriers by about 20% of their mean, and lowered 5 by over 0.1 eV. In a small cell, VASP's HSE06 repeated 172 sums of the two relaxation energies to 0.3% of their mean in the wider gaps, and to 0.5% in the narrower. In one more it ended in another electronic state, and was 55% higher. A barrier that rests on an extended curve is rough. Searching 61 defects again, with three times the random moves, found a lower state at 7 of their 183 stable charges (4%).", "definitions": "Q is the mass-weighted distance along the straight line from the higher charge's minimum (x = 0) to the lower's (x = 1). A charge's relaxation energy is its energy at the other's structure above its own minimum. Its phonon energy is from the cell's curvature along Q about that minimum, and its Huang–Rhys factor counts the phonons in its relaxation. A barrier on the curves is the least classical energy at which the two states meet, with the carrier at its band's edge. Tunnelling or a crossing off the line can make a real activation energy far lower, and a repulsive centre's field adds to it. Marcus's is (released − λ)²/4λ, for the mean relaxation energy λ, where the two are within twofold. A capture is inverted if it releases more than the final charge's relaxation energy. Light's energies are vertical ones, between the level and that band's edge. They're given where they lie in the gap and both charges keep the carrier on the defect, and don't show that it glows. A width is at half height, for a Gaussian. It takes one vibration along the line for all those in the cell, and so is narrower than they would give wherever soft and stiff ones both take part. A cross-section is for direct capture by many phonons alone, into one final structure, and is the coefficient over √(3kT/m), with the density-of-states mass. It leaves out capture through excited or hydrogen-like states, other vibrations, Auger capture and light, so a real one can be far larger. The carrier is taken to be in its band, though many oxides trap holes by themselves. A host's atom between the sites, with an empty site beside it, has sometimes just swung aside by about 1 Å, with its bonds whole. A small v is a vacancy.", "notes_with_values_in_HSE06_unless_they_name_another_method": ["Some of these results are doubtful; see the notes after them."], "band_gap_eV": {"HSE06": 3.02, "DD-r²SCAN": 4.08, "HISS": 4.04, "r²SCAN": 1.79}, "level_above_valence_band_eV": {"HSE06": 2.89, "DD-r²SCAN": 3.34, "HISS": 3.31, "r²SCAN": 2.08}, "distance_between_the_minima_u½Å": {"HSE06": 1.88, "DD-r²SCAN": 1.9, "HISS": 2.01, "r²SCAN": 1.69}, "longest_move_of_an_atom_Å": {"HSE06": 0.13, "DD-r²SCAN": 0.13, "HISS": 0.14, "r²SCAN": 0.11}, "part_of_each_relaxation_energy_from_ions_beyond_the_cell_eV": 0.26, "states": [{"charge": 1, "net_spin_μB": 1, "structure_in_HSE06": "One W lies on a 6-fold site of In, with 6 O at 1.92 to 2.08 Å. One Zn lies on a 5-fold site of Ga, with 5 O at 1.97 to 2.26 Å. Those two atoms are 3.65 Å apart.", "relaxation_energy_eV": {"HSE06": 0.92, "DD-r²SCAN": 0.99, "HISS": 1.05, "r²SCAN": 0.8}, "phonon_energy_meV": {"HSE06": 41, "DD-r²SCAN": 43, "HISS": 42, "r²SCAN": 40}, "Huang_Rhys_factor": {"HSE06": 20.0, "DD-r²SCAN": 21.0, "HISS": 22.0, "r²SCAN": 17.0}}, {"charge": 0, "net_spin_μB": 2, "structure_in_HSE06": "One W lies on a 6-fold site of In, with 6 O at 2.02 to 2.14 Å. One Zn lies on a 5-fold site of Ga, with 5 O at 1.97 to 2.34 Å. Those two atoms are 3.62 Å apart.", "relaxation_is_a_rough_one_from_an_extended_curve_in": "HSE06 and r²SCAN", "relaxation_energy_eV": {"HSE06": 0.91, "DD-r²SCAN": 1.0, "HISS": 1.08, "r²SCAN": 0.73}, "phonon_energy_meV": {"HSE06": 40, "DD-r²SCAN": 42, "HISS": 41, "r²SCAN": 38}, "Huang_Rhys_factor": {"HSE06": 20.0, "DD-r²SCAN": 21.0, "HISS": 24.0, "r²SCAN": 16.0}}], "electron_capture": {"reaction": "W_In–Zn_Ga(+1) + e⁻ → W_In–Zn_Ga(0)", "centre": "attractive", "energy_released_eV": {"HSE06": 0.13, "DD-r²SCAN": 0.74, "HISS": 0.73, "r²SCAN": -0.29}, "barrier_on_the_curves_eV": {"DD-r²SCAN": 0.02, "HISS": 0.03}, "Marcus's_barrier_eV": {"HSE06": 0.17, "DD-r²SCAN": 0.02, "HISS": 0.03, "r²SCAN": 0.37}, "absorbed_light_that_frees_the_carrier_eV": {"HSE06": 1.05, "DD-r²SCAN": 1.73, "HISS": 1.78, "r²SCAN": 0.51}, "doubts_on_the_cross_section": "An attractive centre often captures much faster through its hydrogen-like states.", "direct_multiphonon_cross_section_at_300_K_cm²": {"HSE06": 1.6e-17, "DD-r²SCAN": 8.5e-15, "HISS": 5.9e-15, "r²SCAN": 2.3e-21}, "its_range_among_the_hybrids_in_decades": 2.7, "in_HSE06": {"coupling_eV_per_u½Å": 0.023, "coupling_taken_at": "W_In–Zn_Ga(0)", "Sommerfeld_factor_at_300_K": 6.9, "coefficient_at_300_K_cm³_per_s": 3.8e-10, "cross_section_cm²": {"150 K": 1.4e-18, "450 K": 5.3e-17}, "its_activation_energy_near_300_K_eV": 0.09}}, "hole_capture": {"reaction": "W_In–Zn_Ga(0) + h⁺ → W_In–Zn_Ga(+1)", "centre": "neutral", "energy_released_eV": {"HSE06": 2.89, "DD-r²SCAN": 3.34, "HISS": 3.31, "r²SCAN": 2.08}, "barrier_rests_on_an_extended_curve_in": "HSE06, DD-r²SCAN and HISS", "Marcus's_barrier_eV": {"HSE06": 1.08, "DD-r²SCAN": 1.39, "HISS": 1.19, "r²SCAN": 0.57}, "emitted_light_eV": {"HSE06": 1.97, "DD-r²SCAN": 2.35, "HISS": 2.27, "r²SCAN": 1.28}, "its_width_at_0_K_eV": {"HSE06": 0.48, "DD-r²SCAN": 0.5, "HISS": 0.51, "r²SCAN": 0.47}, "doubts_on_the_cross_section": "In HSE06 the capture releases over three times its relaxation energy, where one vibration gives far too little, and other routes usually take over.", "direct_multiphonon_cross_section_at_300_K_cm²": {"HSE06": "under 1e-24", "DD-r²SCAN": "under 1e-24", "HISS": "under 1e-24", "r²SCAN": 1.2e-20}, "in_HSE06": {"coupling_eV_per_u½Å": 0.02, "coupling_taken_at": "W_In–Zn_Ga(0)", "Sommerfeld_factor_at_300_K": 1.0}}, "agreement_between_methods": {"the_level_lies": {"in the gap's upper half": "HSE06, DD-r²SCAN and HISS", "outside the gap": "r²SCAN"}, "the_lower_barrier_on_the_curves_is": {"the electron's": "HSE06, DD-r²SCAN, HISS and r²SCAN"}, "the_electron's_capture_is": {"not inverted": "HSE06, DD-r²SCAN, HISS and r²SCAN"}, "the_hole's_capture_is": {"inverted": "HSE06, DD-r²SCAN, HISS and r²SCAN"}, "range_of_λ_among_the_hybrids_as_percent_of_its_mean": 15}, "atoms_in_HSE06": {"orbital_that_takes_the_carrier": "By Löwdin's projections at x = 0.5 and one k-point, which can make like atoms differ, it has 70% on W1 (mostly d), and 1% on the half of the atoms that is furthest from the defect.", "bonds_and_near_distances_that_change_most_Å_from_+1_to_0": ["O1–W1 1.919 → 2.029", "O2–In1 2.315 → 2.208", "O6–W1 1.984 → 2.081", "O2–W1 1.939 → 2.028", "Zn2–O1 2.134 → 2.047", "In2–O1 2.275 → 2.189"], "columns": "atom | place at x = 0, in Å from the defect's middle | move to x = 1, in Å | moments at x = 0 and 1, in μB | Bader charges likewise", "nearest_atoms": ["W1 | 0.82 0.47 1.56 | 0.01 0.00 0.02 | 0.77 1.56 | 2.91 2.51", "Zn1 | -0.82 -0.47 -1.56 | 0.00 0.00 0.07 | 0.00 0.01 | 1.36 1.35", "O1 | 0.88 2.13 0.60 | 0.02 0.11 0.00 | 0.00 0.04 | -1.27 -1.31", "O2 | 0.84 -1.19 2.56 | -0.05 -0.12 -0.01 | 0.00 0.03 | -1.29 -1.31", "O5 | -0.79 -2.44 -1.75 | 0.00 -0.01 -0.02 | 0.00 0.00 | -1.33 -1.33", "O6 | -0.67 -0.38 0.57 | -0.08 -0.06 0.00 | 0.04 0.05 | -1.28 -1.30", "O7 | -0.71 1.34 2.54 | -0.03 -0.01 0.00 | 0.03 0.03 | -1.30 -1.31", "O8 | 2.37 -0.36 0.59 | 0.03 0.01 0.01 | 0.03 0.04 | -1.29 -1.31", "O10 | -0.80 -0.47 -3.83 | 0.00 0.00 -0.01 | 0.00 0.00 | -1.34 -1.34", "Zn2 | 0.83 2.37 -1.52 | 0.00 -0.01 0.07 | 0.00 0.01 | 1.36 1.35", "In1 | -0.85 -2.40 1.55 | 0.00 0.01 0.00 | 0.00 0.03 | 1.99 1.97", "In2 | 2.53 3.35 1.57 | -0.01 0.00 -0.01 | 0.00 0.02 | 1.99 1.97"]}, "curves_in_HSE06": {"columns": "x | Q in u½Å | the cell's energy in eV above its own minimum, of W_In–Zn_Ga(+1) | of W_In–Zn_Ga(0). Brackets mark a point that the curve leaves out, as one charge's electrons are changing their state there or before it, and a dash one that wasn't obtained.", "points": ["-1.84 | -3.45 | 2.386 | –", "-1.34 | -2.52 | 1.396 | –", "-0.89 | -1.68 | 0.611 | –", "-0.45 | -0.84 | 0.149 | (0.872)", "0.00 | 0.00 | 0.000 | (0.611)", "0.25 | 0.47 | 0.044 | 0.369", "0.50 | 0.94 | 0.172 | 0.167", "0.75 | 1.41 | 0.379 | 0.042", "1.00 | 1.88 | 0.660 | 0.000", "1.46 | 2.73 | 1.350 | 0.141", "1.94 | 3.64 | 2.340 | 0.599", "2.44 | 4.58 | (3.638) | 1.397", "2.97 | 5.58 | – | 2.597"]}, "host_crystal": {"primitive_cell_Å": ["6.6346 0.0248 0.0275", "-1.6479 2.8543 0.0000", "1.6985 0.9806 8.6074"], "supercell_matrix": [[-2, -3, 1], [0, 3, -1], [-1, -3, -1]], "nearest_image_Å": 13.2, "means_over_directions_in_r²SCAN": {"optical_permittivity": 4.05, "static_permittivity": 11.9, "mean_longitudinal_optical_phonon_meV": 70}, "masses_of_one_band_and_valley_in_HSE06": {"electron": {"density_of_states": 0.25, "harmonic_mean": 0.25}, "hole": {"density_of_states": 2.1, "harmonic_mean": 1.7}}}, "notes_on_the_results": {"notes_with_values_in_HSE06_unless_they_name_another_method": ["This W_In–Zn_Ga(+1) lies 0.03 eV above the lowest that was found at that charge, which lies on site 2 of In's 2 kinds (6 O at a mean 2.19 Å in the crystal). The level between the two charges' lowest states, which needs a change of site, is at 2.92 eV from the valence band's edge.", "When the lowest W_In–Zn_Ga(+1) was given an electron, it relaxed to a state 0.09 eV above the lowest W_In–Zn_Ga(0), which lies on site 1 of In's 2 kinds (6 O at a mean 2.19 Å in the crystal).", "In r²SCAN the level lies outside the gap, so one of the two charges would give up its carrier to a band."]}, "run_times": ["HSE06 relaxation and search for lower electronic states in our DFT code, 4 runs (168 atoms): 42 to 78 s each on one H100.", "HSE06 in our DFT code: both charges' relaxations, the points of both curves, and the searches for lower electronic states (168 atoms): 392 s on one H100.", "HSE06 relaxation of the perfect supercell, and band edges in the primitive cell, in our DFT code (168 atoms): 20 s on one H200.", "HSE06 electron–phonon couplings with the band edges in our DFT code (168 atoms): 238 s on one H100.", "DD-r²SCAN in our DFT code: both charges' relaxations, the points of both curves, and the searches for lower electronic states (168 atoms): 515 s on one H100.", "DD-r²SCAN relaxation of the perfect supercell, and band edges in the primitive cell, in our DFT code (168 atoms): 27 s on one H200.", "HISS in our DFT code: both charges' relaxations, the points of both curves, and the searches for lower electronic states (168 atoms): 572 s on one H100.", "HISS relaxation of the perfect supercell, and band edges in the primitive cell, in our DFT code (168 atoms): 41 s on one H200.", "r²SCAN in our DFT code: both charges' relaxations, the points of both curves, and the searches for lower electronic states (168 atoms): 1,856 s on 32 vCPUs (AMD EPYC 9755).", "r²SCAN relaxation of the perfect supercell, and band edges in the primitive cell, in our DFT code (168 atoms): 18 s on 32 vCPUs (AMD EPYC)."]}